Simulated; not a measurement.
{"formula": "Ir2S3", "space_group": "Pbcn", "property": "point defect", "of": {"defect": "V on Ir's site"}, "method": {"name": "r²SCAN supercell at one k-point, searched from several starting structures in PBEsol, corrected for its size, and set against HSE06's band edges", "program": "VASP 6.6.1, with our DFT code for the band edges and the permittivity, and pydefect 0.10.1 for the correction", "known_error": "Twenty-nine levels of Ti to Cu, nearly all in tetrahedral semiconductors, were 0.2 eV from measured ones on average, but both in gaps of over 3.5 eV were 0.8 too high; formation energies were 0.5 eV off for Schottky and Frenkel pairs, nearly all in halides, and a like calculation of neutral oxygen vacancies was 0.8 eV off."}, "notes": ["Charges from +2 to −2 were calculated, in a supercell of 80 atoms whose images lie 12.1 Å apart. There, at one mean-value k-point, away from Γ, VASP relaxed 26 defect structures with PBEsol, and then, with r²SCAN, the best at each charge that the defect held. A relaxation stops, often at its first step in the second functional, once it is predicted to gain under 4 meV more in the first or 8 meV in the second, and that gain is counted. One that runs out of steps may have up to 50 meV left. The size correction (after Kumagai and Oba) uses a static permittivity of 16.7 to 18.4 by axis.", "Where V has a partly filled d or f shell, its levels are less sure, since r²SCAN misplaces such a shell."], "caution": "Some of these results are doubtful; see the notes after them.", "structure": {"cell": {"a": 8.502, "b": 6.027, "c": 6.167}, "sites": [["Ir", "8d", 0.1078, 0.2493, 0.0297], ["S", "4c", 0, 0.5452, 0.25], ["S", "8d", 0.1502, 0.1093, 0.391]], "relaxed_in": "r²SCAN", "starting_structure": "a calculated one from the Materials Project"}, "values": {"host_band_gap_eV": 1.78, "stable_charges": [1, 0, -1], "transition_levels": [{"charges": "+1/0", "above_valence_band_eV": 0.04, "below_conduction_band_eV": 1.74}, {"charges": "0/-1", "above_valence_band_eV": 0.88, "below_conduction_band_eV": 0.9}], "formation_energy_with_fermi_level_at_valence_band_top_eV": {"+1": 0.59, "0": 0.63, "-1": 1.51}, "formation_energy_with_fermi_level_in_mid_gap_eV": 0.62, "growth_for_these_energies": {"favours_the_defect": "most", "chemical_potentials_from_elements_at_0_K_eV": {"V": -2.25, "Ir": -0.37}, "in_equilibrium_with": ["solid IrS₂ from the Materials Project", "solid V₃S₄ from the Materials Project"]}, "unpaired_electrons": {"+1": 1, "0": 2, "-1": 3}, "capture_of_a_carrier": {"charge_before": 0, "captures": "electron", "zero_phonon_line_eV": 0.9, "relaxation_energy_eV": 0.33, "mean_phonon_energy_meV": 28, "huang_rhys_factor": 11.7, "classical_barrier_to_nonradiative_capture_eV": 0.25, "emission_peak_if_radiative_eV": 0.57, "emission_width_at_300_K_eV": 0.32}}, "ground_state": {"method": "r²SCAN", "program": "our DFT code", "energy_above_hull_meV_per_atom": 0, "magnetic_order": "none"}, "notes_on_the_results": {"notes": ["Aligned by the mean electrostatic potential, HSE06's valence-band top lies 0.42 eV below r²SCAN's, and its conduction-band bottom 0.32 eV above r²SCAN's, whose gap is 1.04 eV with the supercell's settings. These values leave out spin–orbit coupling, which narrows the ground state's gap by 0.04 eV. Unless it is said below, a deep level stays put while those edges move, so its depth changes by that edge's shift.", "At a charge of +1, with one unpaired electron and 70% of the atoms' spin on one V, it has 6 S at 2.29 to 2.61 Å, where Ir had 6 S at 2.31 to 2.42 Å, and lies 0.3 Å off the site. At a charge of 0, with two unpaired electrons and 82% of the atoms' spin on one V, it has 6 S at 2.34 to 2.51 Å, where Ir had 6 S at 2.31 to 2.42 Å. At a charge of −1, with three unpaired electrons and 78% of the atoms' spin on one V, it has 6 S at 2.35 to 2.46 Å, where Ir had 6 S at 2.31 to 2.42 Å.", "At a charge of 0 the defect can capture an electron from the conduction-band bottom, which frees 0.90 eV. The atoms then move, by 2.2 amu^½ Å in mass-weighted distance, and give 0.33 eV to phonons, so the emission peaks at 0.57 eV. By the forces that set off that motion, the phonons' mean energy is 28 meV, and so the Huang–Rhys factor is 12. That makes the band 0.22 eV wide at half its height in the cold, and 0.32 eV at 300 K. The two states' parabolas cross 0.25 eV up, which is the classical barrier to capture without light. Any error in HSE06's gap passes into these energies. Stiff modes rule the phonons' mean energy, so the Huang–Rhys factor is a lower bound. This isn't the light of a transition within V's own d or f shells, which wasn't calculated. In our tests in GaN, this method's emission peaks were 0.15 to 0.9 eV too low.", "These numbers aren't settled, and are only for information. With the Fermi level at the valence-band top, the formation energy came out at 1.57 eV at a charge of +2 and 4.15 eV at −2.", "With the Fermi level less than 0.27 eV below the conduction-band bottom its energy is below zero, so it would form until it had pushed the Fermi level back.", "The level (+1/0) lies inside r²SCAN's own valence band, and would leave the gap if it moved with that edge to HSE06's. The level (+1/0) lies so near the valence-band top that the charge +1 may not be stable. Only the nearest neighbours are listed, so longer bonds may be left out.", "Another form of this crystal is 1 meV per atom lower, so this one may be unstable to a distortion that this supercell can't hold.", "The remaining notes are on the crystal's structure and ground state.", "At its size, the gap in r²SCAN is typically 20 to 40% too narrow, by our tests, and can be under half the real one."]}, "run_times": {"this_property": ["Our DFT code, r²SCAN single point (20 atoms, 36 k-points): 16 s on 4 vCPUs (AMD EPYC).", "Our DFT code, HSE06 single point with band energies (20 atoms, 64 k-points, bands at 3 k-points): 4.0 min on 16 vCPUs (AMD EPYC).", "Our DFT code, r²SCAN single point with band energies (20 atoms, 64 k-points, bands at 4 k-points): 18 s on 4 vCPUs (AMD EPYC).", "Our DFT code, r²SCAN DFPT Γ-point phonons, permittivity and Born charges with their ground state (20 atoms, 72 k-points, further k-points of its own for the field's response): 2.4 min on 16 vCPUs (AMD EPYC).", "pydefect, finite-size charge corrections, 25 runs: 2 to 3 s each on 4 vCPUs, summing to 54 s.", "Its runs, timed or not, include those on the perfect crystal, and any on an element, but not those behind its hull of competing phases."]}}